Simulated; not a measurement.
{"formula": "CaY2Se4", "space_group": "Cmcm", "property": "orbital make-up of the electronic states", "method": {"name": "r²SCAN+rVV10, with Löwdin's projections of the states", "program": "our DFT code", "known_error": "In our tests on 61 crystals, our DFT code and VASP agreed within 0.05 eV on a centre and 1 point on a share nine times in ten, but another choice of orbitals often changes a share by 10 to 60% of itself, and typically moves a centre by 0.1 eV, or by 0.3 for an early metal's d and 0.7 for a metal's p."}, "notes": ["Our DFT code projects the states on free atoms' orbitals, made orthogonal by Löwdin's method, and our own script averages over energy, so counts and shares are approximate.", "A shell's centre is the mean energy of the middle 80% of its filled states, over all its element's atoms, and its marks are the means around their 10% and 90% points. Its count includes its share of the bonds, so a formally empty shell has one too.", "Energies are from the valence-band top, and states are counted down to −17 eV. A shell may have gaps between its marks, so its centre is a mean and needn't be a level. Weight in a distant band can pull a mark far out, and the centre too.", "The shares of the highest filled and the lowest empty state are means over any states that are degenerate with them. Those within 0.3 eV can differ, since a flatter band nearby can outweigh that state.", "The rest of the states lies in shells that aren't named, such as most elements' outer s, or in no orbital, as between the atoms. Most metals' empty p shells aren't projected on, so their neighbours' counts and shares take in part of that weight.", "The empty d shell of Ca is projected on for the shares, and not for the counts.", "The d shells of Ca and Y are wide enough to take in part of the neighbours' states, so their weight in the filled states can be too high.", "These states are calculated without spin–orbit coupling, which would split Se 4p.", "The remaining notes are on the crystal's structure and ground state.", "The gap in r²SCAN+rVV10 is typically 20 to 30% too narrow, by our tests."], "caution": "The crystal's structure or ground state is in some doubt; see the notes after the results.", "values": {"filled_shells": {"Y 4d": {"electrons_per_atom": 1.8, "centre_eV": null, "lower_mark_eV": null, "upper_mark_eV": -1.2}, "Se 4p": {"electrons_per_atom": 4.9, "centre_eV": -2.0, "lower_mark_eV": -3.4, "upper_mark_eV": -0.7}}, "shares_within_0.3_eV_of_the_valence_band_top_percent": {"Se 4p": 93, "Y 4d": 4, "Ca 3d": 1, "the rest": 2}, "shares_within_0.3_eV_of_the_conduction_band_bottom_percent": {"Y 4d": 79, "Se 4p": 9, "Ca 3d": 7, "the rest": 5}, "shares_of_the_highest_filled_state_percent": {"Se 4p": 96, "Ca 3d": 1, "Y 4d": 1, "the rest": 2}, "shares_of_the_lowest_empty_state_percent": {"Y 4d": 78, "Ca 3d": 9, "Se 4p": 8, "the rest": 5}}, "structure": {"cell": {"a": 4.039, "b": 13.341, "c": 13.838}, "sites": [["Ca", "4c", 0, 0.1137, 0.25], ["Y", "8f", 0, 0.3657, 0.0709], ["Se", "4a", 0, 0, 0], ["Se", "4c", 0, 0.4595, 0.25], ["Se", "8f", 0, 0.2743, 0.619]], "relaxed_in": "r²SCAN+rVV10", "starting_structure": "a calculated one from the Alexandria database"}, "ground_state": {"method": "r²SCAN+rVV10", "program": "our DFT code", "energy_above_hull_meV_per_atom": 16, "magnetic_order": "none"}, "notes_on_the_results": {"notes": ["Part of Y 4d lies far down, among the s bands, which pull its lower mark down to −11.1 eV, and can pull its centre too, which comes out at −3.13 eV, so neither is given as a value.", "The remaining notes are on the crystal's structure and ground state.", "The crystal lies 16 meV per atom above another structure of this formula, one built by analogy with a form of CaY₂S₄, in space group Pnma."]}, "run_times": {"this_property": ["Our DFT code, r²SCAN+rVV10 single point with density of states, 2 runs (14 atoms, 147 k-points, 784-point k-mesh for the density of states): 38 to 45 s each on 16 vCPUs (AMD EPYC).", "Of these, the runs added for the analysis of the shells (methods run: r²SCAN+rVV10) used 10 vCPU-minutes.", "Of these, the runs added for the analysis of the band edges (methods run: r²SCAN+rVV10) used 12 vCPU-minutes.", "A calculation may also rest on runs that weren't added for it."]}}